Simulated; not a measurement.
{"formula": "GdSi2", "space_group": "I4_1/amd", "property": "electric field gradients and quadrupole couplings", "method": {"name": "r²SCAN", "program": "dft", "known_error": "In our tests on 74 crystals, none a known magnet or with a U, 83 quadrupole couplings lay typically 10% from the measured ones, but small ones can be far off, and in four salts with nearly degenerate d orbitals Fe's Mössbauer splittings were mostly 1.6 to 3 times too large."}, "notes": ["The gradients are for atoms at rest. Vzz is the tensor's principal value of largest size. A coupling is the size of eQVzz/h, for the isotope's tabulated quadrupole moment Q (Stone, IAEA, INDC(NDS)-0833, 2021).", "Spin–orbit coupling is left out, which can move the gradients at and beside Gd. In our tests it moved some heavy elements' by next to nothing, and Bi's in Bi₂Se₃ by over half.", "The gradient at Gd is less sure than the known error says: in our tests on three metals, Gd's was 0.4 to 1.6 times the measured one.", "The gradients are those of the magnetic state, whose order, uneven filling of the orbitals or slight distortion can give a site a gradient or an asymmetry that the structure's symmetry forbids. Where it makes a site's atoms differ, the largest is given. An NQR line leaves out the hyperfine field of that order, which would split it.", "The remaining notes are on the crystal's structure and ground state.", "r²SCAN can choose the wrong magnetic order in a metal."], "caution": "Some of these results are doubtful; see the notes after them.", "values": {"sites": {"Gd": {"Vzz_1e21_V_per_m2": 1.91, "asymmetry": 0.07, "Vzz_axis": "at 41° to its shortest bond (to Si)", "isotope": "155Gd", "quadrupole_coupling_size_MHz": 58.5, "highest_NQR_line_MHz": 29.3}, "Si": {"Vzz_1e21_V_per_m2": -2.35, "asymmetry": 0.23}}}, "structure": {"origin_choice": 2, "cell": {"a": 4.077, "c": 14.03}, "sites": [["Gd", "4a", 0, 0.75, 0.125], ["Si", "8e", 0, 0.25, 0.2912]], "relaxed_in": "r²SCAN", "starting_structure": "a calculated one from the Materials Project"}, "ground_state": {"method": "r²SCAN", "program": "dft", "energy_above_hull_meV_per_atom": 41, "magnetic_order": "antiferromagnetic"}, "notes_on_the_results": {"notes": ["At Gd, a coarser mesh of k-points changes the gradient by 7%.", "At Si, a coarser mesh of k-points may change the gradient by up to a quarter, or by 0.04 × 10²¹ V/m² where it is small.", "The remaining notes are on the crystal's structure and ground state.", "In its magnetic order, a distortion strains the crystal by up to 0.5%, which is averaged out in the structure that is given."]}, "run_times": {"this_property": ["r²SCAN single point with electric field gradients, 2 runs (12 atoms, spin-polarised): 24 s (432 k-points) and 61 s (972 k-points) on 16 vCPUs (AMD EPYC)."]}}